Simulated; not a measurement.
{"molecule": "RhHCl", "what": "How chlorohydridorhodium ionises, takes up an electron and breaks into ions, in the gas", "formula": "HClRh", "about": "Each species is calculated as one molecule in vacuum, in its lowest form found. Molecules are chosen to fill series, and some have never been made.", "series": ["The ions of MHCl, in the gas", "The ions of RhClX, in the gas", "The ions of RhHX, in the gas", "The ions of RhHₙCl, in the gas", "The ions of RhH₂₋ₙClₙ, in the gas", "The ions of RhHClₙ, in the gas", "Ions by the loss of H from MHCl, in the gas", "Ions by the loss of X from RhClX, in the gas", "Ions by the loss of H from RhHX, in the gas", "Ions by the loss of H from RhHClₙ, in the gas", "Ions by the loss of Cl from MHCl, in the gas", "Ions by the loss of Cl from RhClX, in the gas", "Ions by the loss of X from RhHX, in the gas", "Ions by the loss of Cl from RhHₙCl, in the gas"], "method": {"program": "PySCF 2.15.1, with density fitting. Our own code converges most of its orbitals, by direct minimisation, moves the atoms, and does some of its sums in a faster order.", "structures": "Relaxed in ωB97X-D3(BJ) and def2-TZVP (def2-SVP on C and H past 12 atoms), with core potentials beyond Kr, and with diffuse s and p functions for an anion. Differences of its forces gave the harmonic vibrations. Hirshfeld's charges and spins rest on spherical, spin-restricted Hartree–Fock atoms in their ground configurations, with fractional fillings.", "search": "A neutral's shapes, conformers and spins were searched with the learned potential OrbMol-v2, and then with DFT. Each ion was relaxed in its likely spins, first in def2-SVP, from the neutral's structure, from forms that the potential proposed and, with up to 8 atoms, from stretched and bent ones. It's the lowest form that any start reached, even if its bonds changed. Other isomers weren't searched for, and may lie lower.", "energies": "Differences of single points on those structures, with all electrons and scalar relativity (X2C), in x2c-TZVPPall with diffuse s, p and d functions (on H, x2c-TZVPall with a diffuse s). Each electronic state is the lowest found in ωB97X-D3(BJ), and the other methods start from it. Open shells are unrestricted, and so is a singlet where that was found to lower it. The main method is ωB97M-V, whose VV10 term is added after convergence, and B2GP-PLYP is a double hybrid. Each species has the spin that is lowest in ωB97M-V, unless all three other functionals put another lower. PBE0, and r²SCAN more so, tend to spread a hole or an extra electron too widely, which makes such ions too stable. An anion counts only if it holds its electron, in ωB97M-V and at its own structure, since the energy of one that doesn't depends on the basis.", "CCSD(T)": "On BHandHLYP's determinant of the same state, in x2c-QZVPPall with diffuse s to f functions (on H, x2c-TZVPPall with diffuse s and p). The empty orbitals are cut to the natural ones with fillings over about 10⁻⁴, and MP2 adds the rest. The valence is correlated, with the outer core of groups 1 to 12 and the filled d shell of groups 13 and 14. It isn't extrapolated to a complete basis.", "shared_terms": "Every method's value includes the same spin–orbit shift, from two-component X2C with Boettger's screening, in a split-valence basis, with 30% exact and 70% non-collinear Slater exchange, whose spin part is scaled where a transition metal's spin would otherwise change. In tests that scaling itself lowered a state by up to 0.14 eV (2% of an ionisation energy), and which states had it isn't recorded. The shift can also miss much of a degenerate level's lowering, which matters most in small radicals of heavy metals. Adiabatic values and thresholds are for 0 K, with the same unscaled zero-point energies. Vertical ones have none. An affinity is positive where the anion lies below the neutral.", "neutrals_whose_search_was_refined_in_PBE0-D3(BJ)_in_dft": ["RhCl"]}, "checks_against_measurements": ["On 24 measured vertical ionisation energies of transition metals' compounds (d⁰ and d¹⁰ halides and oxides, metallocenes and two carbonyls), ωB97M-V is off by a mean of 0.22 eV (2.3%), which passes the limit of 5% that was set beforehand, as do its trends. It had no case like this one, so this counts as unchecked.", "On 23 measured adiabatic ionisation energies of transition metals' compounds (small oxides, carbonyls, Cp compounds and three monofluorides), ωB97M-V is off by a mean of 0.22 eV (2.9%), which passes the limit of 5% that was set beforehand, as do its trends. It had no case like this one, so this counts as unchecked.", "On 36 measured adiabatic electron affinities of transition metals' compounds (mostly oxides and carbonyls, with only two halides), ωB97M-V is off by a mean of 0.20 eV (9.8%), which passes the limit of 12% that was set beforehand, as do its trends. It had no case like this one, so this counts as unchecked.", "On 14 measured vertical detachment energies (two thirds of them of metal halides' closed-shell anions), ωB97M-V is off by a mean of 0.13 eV (2.7%), but that is too few to judge. It gave no value for 1 more. Its mean signed error is -2.0%, and its largest is 0.22 eV. Its differences between related molecules are 17% off, and 5 of the 5 that are clearly not zero have the right sign. The other methods' mean errors are PBE0-D3(BJ) 11.1% on 14, r²SCAN-D4 15.0% on 14, B2GP-PLYP-D3(BJ) 5.4% on 14, CCSD(T) 1.2% on 14.", "On 16 measured thresholds of dissociative ionisation (of halomethanes, three hydrides and three carbonyls), ωB97M-V is off by a mean of 0.25 eV (2.1%), which passes the limit of 3% that was set beforehand, as do its trends. It had no case like this one, so this counts as unchecked.", "Vertical affinities and the other thresholds have no check of their own."], "check_of_the_search": "120 of these molecules, of up to 25 atoms, were drawn at random and calculated again from other starts, with twice the search. Of 63 main-group ones, 59 kept their ionisation energies and adiabatic affinity within 0.05 eV (about 0.5% of an ionisation energy), and in 1 a value changed by over 0.2 eV or only one search found the ion. Of 57 with a transition metal, 54 kept their ionisation energies and adiabatic affinity within 0.05 eV (about 0.5% of an ionisation energy), and in none a value changed by over 0.2 eV or only one search found the ion.", "check_in_a_second_code": "Psi4 1.11 repeated ωB97M-V's single points for 56 small molecules drawn at random, from its own first guess and with no search for the electronic state. Of 99 adiabatic ionisation energies and affinities, 88 agree within 0.02 eV (about 0.2% of an ionisation energy, or 1% of an affinity), and 9 differ by over 0.1 eV. In 8 of those Psi4's total energies are the higher, as they would be if it stopped in a higher state. The median difference is 0.3 meV. ", "doubts": ["Some of these results are doubtful; see the notes after them."], "ionisation": {"vertical_ionisation_energy": {"eV": {"ωB97M-V": 9.41, "PBE0-D3(BJ)": 9.27, "r²SCAN-D4": 9.15, "B2GP-PLYP-D3(BJ)": 9.39, "CCSD(T)": 9.33}, "agreement": "They agree on its sign, and span 0.26 eV (3% of ωB97M-V's).", "of_which_eV": {"spin–orbit": -0.03}}, "adiabatic_ionisation_energy": {"the_ion_is": "rearranged", "eV": {"ωB97M-V": 7.86, "PBE0-D3(BJ)": 8.02, "r²SCAN-D4": 8.33, "B2GP-PLYP-D3(BJ)": 7.96, "CCSD(T)": 8.08}, "agreement": "They agree on its sign, and span 0.47 eV (6% of ωB97M-V's).", "of_which_eV": {"zero-point": 0.03, "spin–orbit": -0.01}}, "the_ion's_relaxation_from_the_neutral's_structure_in_ωB97M-V_eV": -1.59, "the_orbital_that_is_emptied_in_ωB97M-V": {"percent_on": {"Rh 4d": 60, "Cl 3p": 39}, "rms_radius_Å": 1.5, "without_that_electron_it_is_a": "triplet"}, "notes": ["RhHCl⁺ has 1 stretched or broken Rh–H bond (3.03 Å) and 1 new Cl–H contact at a bonding distance (1.29 Å).", "A spectrum is unlikely to show the adiabatic value, since that form is so unlike the neutral, and a barrier may lie between them.", "In the search's def2-SVP, the lowest form with the neutral's bonds is a triplet 1.7 eV higher, which may not be a minimum."]}, "attachment": {"vertical_electron_affinity": {"eV": {"ωB97M-V": 1.54, "PBE0-D3(BJ)": 1.5, "r²SCAN-D4": 1.63, "B2GP-PLYP-D3(BJ)": 1.44, "CCSD(T)": 1.69}, "agreement": "They agree on its sign, and span 0.25 eV (16% of ωB97M-V's).", "of_which_eV": {"spin–orbit": -0.02}}, "adiabatic_electron_affinity": {"eV": {"ωB97M-V": 2.21, "PBE0-D3(BJ)": 2.18, "r²SCAN-D4": 2.15, "B2GP-PLYP-D3(BJ)": 2.19, "CCSD(T)": 2.2}, "agreement": "They agree on its sign, and span 0.06 eV (3% of ωB97M-V's).", "of_which_eV": {"zero-point": 0.05, "spin–orbit": 0.04}}, "anion's_vertical_detachment_energy": {"eV": {"ωB97M-V": 3.08, "PBE0-D3(BJ)": 2.97, "r²SCAN-D4": 2.87, "B2GP-PLYP-D3(BJ)": 3.1, "CCSD(T)": 3.05}, "agreement": "They agree on its sign, and span 0.23 eV (7% of ωB97M-V's).", "of_which_eV": {"spin–orbit": -0.04}}, "the_ion's_relaxation_from_the_neutral's_structure_in_ωB97M-V_eV": -0.57, "the_extra_electron's_orbital_in_the_relaxed_anion_in_ωB97M-V": {"percent_on": {"Rh 4d": 93, "Cl 3p": 7}, "rms_radius_Å": 1.2, "without_that_electron_it_is_a": "quartet"}}, "breaking": {"a_threshold_is": "The least energy that an electron has to bring, for two parts at rest in their lowest forms. An ion can appear later than that, since no barrier or rate of breaking is calculated, and attachment happens only at the molecule's resonances, which aren't calculated either. A negative threshold means that the step gives out energy. To break a bond into neutrals or an ion pair, an electron usually has to excite the molecule first, which can take several eV more than the energy given. Only the breaks that are listed were calculated, and another, such as one within a ligand or the loss of H2 or HX, may need less.", "breaks": [{"parts": [{"species": "RhCl", "name": "rhodium monochloride", "spins": {"RhCl": "triplet", "RhCl⁺": "quartet", "RhCl⁻": "doublet"}, "in_ωB97M-V_eV": {"adiabatic ionisation energy": 9.02, "adiabatic electron affinity": 1.52}}, {"species": "H", "name": "hydrogen atom", "spins": {"H": "doublet", "H⁺": "singlet", "H⁻": "singlet"}, "in_ωB97M-V_eV": {"adiabatic ionisation energy": 13.45, "adiabatic electron affinity": 0.76}}], "thresholds": [{"bond dissociation energy at 0 K": "RhHCl → RhCl + H", "eV": {"ωB97M-V": 2.46, "PBE0-D3(BJ)": 2.45, "r²SCAN-D4": 2.67, "B2GP-PLYP-D3(BJ)": 2.45, "CCSD(T)": 2.6}, "agreement": "They agree on its sign, and span 0.22 eV (9% of ωB97M-V's).", "of_which_eV": {"zero-point": -0.18, "spin–orbit": -0.02}}, {"dissociative ionisation": "e⁻ + RhHCl → RhCl⁺ + H + 2 e⁻", "eV": {"ωB97M-V": 11.48, "PBE0-D3(BJ)": 11.36, "r²SCAN-D4": 11.45, "B2GP-PLYP-D3(BJ)": 11.5, "CCSD(T)": 11.55}, "agreement": "They agree on its sign, and span 0.19 eV (2% of ωB97M-V's).", "of_which_eV": {"zero-point": -0.17, "spin–orbit": -0.06}, "dissociation_energy_of_RhHCl⁺_into_these_in_ωB97M-V_eV": 3.62}, {"dissociative ionisation": "e⁻ + RhHCl → RhCl + H⁺ + 2 e⁻", "eV": {"ωB97M-V": 15.92, "PBE0-D3(BJ)": 16.09, "r²SCAN-D4": 16.28, "B2GP-PLYP-D3(BJ)": 16.03, "CCSD(T)": 16.2}, "agreement": "They agree on its sign, and span 0.36 eV (2% of ωB97M-V's).", "of_which_eV": {"zero-point": -0.18, "spin–orbit": -0.02}, "dissociation_energy_of_RhHCl⁺_into_these_in_ωB97M-V_eV": 8.05}, {"dissociative attachment": "e⁻ + RhHCl → RhCl⁻ + H", "eV": {"ωB97M-V": 0.95, "PBE0-D3(BJ)": 0.95, "r²SCAN-D4": 1.03, "B2GP-PLYP-D3(BJ)": 1.04, "CCSD(T)": 1.02}, "agreement": "They agree on its sign, and span 0.09 eV (9% of ωB97M-V's).", "of_which_eV": {"zero-point": -0.18, "spin–orbit": -0.09}, "dissociation_energy_of_RhHCl⁻_into_these_in_ωB97M-V_eV": 3.16}, {"dissociative attachment": "e⁻ + RhHCl → RhCl + H⁻", "eV": {"ωB97M-V": 1.7, "PBE0-D3(BJ)": 1.87, "r²SCAN-D4": 1.99, "B2GP-PLYP-D3(BJ)": 1.94, "CCSD(T)": 1.88}, "agreement": "They agree on its sign, and span 0.29 eV (17% of ωB97M-V's).", "of_which_eV": {"zero-point": -0.18, "spin–orbit": -0.02}, "dissociation_energy_of_RhHCl⁻_into_these_in_ωB97M-V_eV": 3.91}, {"ion pair": "e⁻ + RhHCl → RhCl⁺ + H⁻ + e⁻", "eV": {"ωB97M-V": 10.72, "PBE0-D3(BJ)": 10.78, "r²SCAN-D4": 10.77, "B2GP-PLYP-D3(BJ)": 10.99, "CCSD(T)": 10.83}, "agreement": "They agree on its sign, and span 0.27 eV (3% of ωB97M-V's).", "of_which_eV": {"zero-point": -0.17, "spin–orbit": -0.06}}]}, {"parts": [{"species": "RhH", "name": "rhodium monohydride", "spins": {"RhH": "triplet", "RhH⁺": "doublet", "RhH⁻": "doublet"}, "in_ωB97M-V_eV": {"adiabatic ionisation energy": 8.26, "adiabatic electron affinity": 0.78}}, {"species": "Cl", "name": "chlorine atom", "spins": {"Cl": "doublet", "Cl⁺": "triplet", "Cl⁻": "singlet"}, "in_ωB97M-V_eV": {"adiabatic ionisation energy": 12.99, "adiabatic electron affinity": 3.59}}], "thresholds": [{"bond dissociation energy at 0 K": "RhHCl → RhH + Cl", "eV": {"ωB97M-V": 3.21, "PBE0-D3(BJ)": 3.16, "r²SCAN-D4": 3.3, "B2GP-PLYP-D3(BJ)": 3.16, "CCSD(T)": 3.19}, "agreement": "They agree on its sign, and span 0.14 eV (4% of ωB97M-V's).", "of_which_eV": {"zero-point": -0.08, "spin–orbit": -0.05}}, {"dissociative ionisation": "e⁻ + RhHCl → RhH⁺ + Cl + 2 e⁻", "eV": {"ωB97M-V": 11.47, "PBE0-D3(BJ)": 11.7, "r²SCAN-D4": 11.99, "B2GP-PLYP-D3(BJ)": 11.63, "CCSD(T)": 11.57}, "agreement": "They agree on its sign, and span 0.52 eV (5% of ωB97M-V's).", "of_which_eV": {"zero-point": -0.06, "spin–orbit": -0.06}, "dissociation_energy_of_RhHCl⁺_into_these_in_ωB97M-V_eV": 3.61}, {"dissociative ionisation": "e⁻ + RhHCl → RhH + Cl⁺ + 2 e⁻", "eV": {"ωB97M-V": 16.19, "PBE0-D3(BJ)": 16.14, "r²SCAN-D4": 16.33, "B2GP-PLYP-D3(BJ)": 16.05, "CCSD(T)": 16.09}, "agreement": "They agree on its sign, and span 0.28 eV (2% of ωB97M-V's).", "of_which_eV": {"zero-point": -0.08, "spin–orbit": -0.02}, "dissociation_energy_of_RhHCl⁺_into_these_in_ωB97M-V_eV": 8.33}, {"dissociative attachment": "e⁻ + RhHCl → RhH⁻ + Cl", "eV": {"ωB97M-V": 2.43, "PBE0-D3(BJ)": 2.37, "r²SCAN-D4": 2.39, "B2GP-PLYP-D3(BJ)": 2.54, "CCSD(T)": 2.24}, "agreement": "They agree on its sign, and span 0.30 eV (12% of ωB97M-V's).", "of_which_eV": {"zero-point": -0.08, "spin–orbit": -0.05}, "dissociation_energy_of_RhHCl⁻_into_these_in_ωB97M-V_eV": 4.64}, {"dissociative attachment": "e⁻ + RhHCl → RhH + Cl⁻", "eV": {"ωB97M-V": -0.38, "PBE0-D3(BJ)": -0.35, "r²SCAN-D4": -0.27, "B2GP-PLYP-D3(BJ)": -0.35, "CCSD(T)": -0.34}, "agreement": "They agree on its sign, and span 0.11 eV (29% of ωB97M-V's).", "of_which_eV": {"zero-point": -0.08, "spin–orbit": -0.01}, "dissociation_energy_of_RhHCl⁻_into_these_in_ωB97M-V_eV": 1.83}, {"ion pair": "e⁻ + RhHCl → RhH⁺ + Cl⁻ + e⁻", "eV": {"ωB97M-V": 7.89, "PBE0-D3(BJ)": 8.18, "r²SCAN-D4": 8.42, "B2GP-PLYP-D3(BJ)": 8.13, "CCSD(T)": 8.05}, "agreement": "They agree on its sign, and span 0.53 eV (7% of ωB97M-V's).", "of_which_eV": {"zero-point": -0.06, "spin–orbit": -0.02}}]}], "notes": ["In ωB97M-V the lowest dissociative ionisation here is e⁻ + RhHCl → RhH⁺ + Cl + 2 e⁻, at 11.47 eV. Another is lower in PBE0-D3(BJ), r²SCAN-D4, B2GP-PLYP-D3(BJ) and CCSD(T).", "In ωB97M-V the lowest dissociative attachment here is e⁻ + RhHCl → RhH + Cl⁻, at -0.38 eV. It's the lowest in the other methods too."]}, "structures": [{"species": "RhHCl", "spin": "doublet", "⟨S²⟩_in_ωB97M-V": 0.75, "spins_relaxed": ["doublet", "quartet"], "starts_relaxed": {"by the learned potential": 18, "by DFT": 10}, "in_ωB97X-D3(BJ)": {"parts": [{"part": "Rh", "count": 1, "Hirshfeld_charge_e": 0.36, "Hirshfeld_spin": 0.99}, {"part": "H", "count": 1, "distances_Å": {"Rh–H": 1.507}, "Hirshfeld_charge_e": -0.06, "Hirshfeld_spin": -0.01}, {"part": "Cl", "count": 1, "distances_Å": {"Rh–Cl": 2.211}, "Hirshfeld_charge_e": -0.31, "Hirshfeld_spin": 0.02}], "angles_degrees": {"Cl–Rh–H": [93]}, "zero_point_energy_eV": 0.201, "harmonic_wavenumbers_cm⁻¹": "398 552 2286", "atoms_Å": "Rh 0.000 0.000 0.000; H 1.214 0.831 -0.328; Cl -1.301 1.175 -1.347"}}, {"species": "RhHCl⁺", "spin": "triplet", "⟨S²⟩_in_ωB97M-V": 2.0, "spins_relaxed": ["singlet", "triplet", "quintet"], "starts_relaxed": {"by the learned potential": 64, "by DFT": 12}, "in_ωB97X-D3(BJ)": {"parts": [{"part": "Rh", "count": 1, "Hirshfeld_charge_e": 0.71, "Hirshfeld_spin": 1.96}, {"part": "H", "count": 1, "distances_Å": {"Rh–H": 3.031}, "Hirshfeld_charge_e": 0.19, "Hirshfeld_spin": 0.0}, {"part": "Cl", "count": 1, "distances_Å": {"Rh–Cl": 2.462}, "Hirshfeld_charge_e": 0.1, "Hirshfeld_spin": 0.04}], "angles_degrees": {"Cl–Rh–H": [24]}, "zero_point_energy_eV": 0.229, "harmonic_wavenumbers_cm⁻¹": "216 542 2935", "atoms_Å": "Rh 0.000 0.000 0.000; H -1.310 1.796 -2.060; Cl -1.866 0.885 -1.340"}}, {"species": "RhHCl⁻", "spin": "triplet", "⟨S²⟩_in_ωB97M-V": 2.0, "spins_relaxed": ["singlet", "triplet", "quintet"], "electronic_energies_of_other_low_spins_over_this_one_eV": {"singlet": {"ωB97M-V": 0.25, "PBE0-D3(BJ)": 0.31, "r²SCAN-D4": 0.36, "B2GP-PLYP-D3(BJ)": 0.34, "note": "This is a mixture of spins (⟨S²⟩ is 0.90 in ωB97M-V), so the pure singlet's gap may differ much. It's probably about twice as large."}}, "starts_relaxed": {"by the learned potential": 44, "by DFT": 18}, "in_ωB97X-D3(BJ)": {"parts": [{"part": "Rh", "count": 1, "Hirshfeld_charge_e": -0.12, "Hirshfeld_spin": 1.98}, {"part": "H", "count": 1, "distances_Å": {"Rh–H": 1.647}, "Hirshfeld_charge_e": -0.28, "Hirshfeld_spin": 0.01}, {"part": "Cl", "count": 1, "distances_Å": {"Rh–Cl": 2.443}, "Hirshfeld_charge_e": -0.6, "Hirshfeld_spin": 0.01}], "angles_degrees": {"Cl–Rh–H": [180]}, "zero_point_energy_eV": 0.154, "harmonic_wavenumbers_cm⁻¹": "255 259 267 1697", "atoms_Å": "Rh 0.000 0.000 0.000; H -0.587 1.445 0.526; Cl 0.866 -2.145 -0.786"}}], "notes_on_the_results": {"doubts": ["In ωB97M-V, RhCl⁻ is a mixture of spins (⟨S²⟩ is 1.00, against 0.75 for a pure doublet), and no energy is corrected for that.", "In the reference determinant of CCSD(T), RhH⁻ is a mixture of spins (⟨S²⟩ is 1.13, against 0.75 for a pure doublet), which makes CCSD(T) and B2GP-PLYP-D3(BJ) less sure.", "In the reference determinant of B2GP-PLYP-D3(BJ), RhHCl⁻ at the neutral's structure is a mixture of spins (⟨S²⟩ is 0.73, against 0.00 for a pure singlet), which makes B2GP-PLYP-D3(BJ) less sure.", "The lowest state of RhHCl at the anion's structure differs from the anion's by more than one electron's orbital, so a spectrum's first strong band may be another's."]}, "run_times": ["search over shapes, conformers and spins, with the learned potential OrbMol-v2, 2 runs (2 to 3 atoms): 13 to 15 s each on 4 vCPUs (AMD EPYC).", "ωB97X-D3(BJ) relaxations of a neutral species, with its vibrations, and its single points in four functionals and with spin–orbit coupling, and its ions at that structure, its Hartree–Fock orbitals and its dipole in small fields, in PySCF, 5 runs (1 to 3 atoms): 6 to 554 s each on 4 vCPUs (AMD EPYC).", "CCSD(T) in a quadruple-zeta basis, in PySCF, 6 runs (2 to 3 atoms): 69 to 397 s each on 8 vCPUs (AMD EPYC, Intel Xeon).", "search over the ions' shapes, conformers and spins, with the learned potential OrbMol-v2 (3 atoms): 27 s on 4 vCPUs (AMD EPYC).", "ωB97X-D3(BJ) relaxations of a cation, with its vibrations, and its single points in four functionals and with spin–orbit coupling, in PySCF, 5 runs (1 to 3 atoms): 4 to 394 s each on 4 vCPUs (AMD EPYC).", "ωB97X-D3(BJ) relaxations of an anion, with its vibrations, and its single points in four functionals and with spin–orbit coupling, in PySCF, 5 runs (1 to 3 atoms): 4 to 638 s each on 4 vCPUs (AMD EPYC).", "CCSD(T) in a quadruple-zeta basis, in PySCF, 9 runs (1 to 2 atoms): 4 to 75 s each on 4 vCPUs (AMD EPYC).", "a repeat of two charges' ωB97M-V single points, for the orbital between them, in PySCF (3 atoms): 24 s on 4 vCPUs (AMD EPYC)."]}